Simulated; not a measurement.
{"formula": "Ga2(SeO4)3", "space_group": "R-3", "property": "dielectric response", "method": {"name": "r²SCAN perturbation theory, at 0 K", "program": "dft", "known_error": "In our tests against measurements, in r²SCAN, electronic permittivities of main-group and closed-shell compounds were typically 4% too high (65 crystals), and static ones under 20 were 4% off (85, mostly measured at room temperature)."}, "notes": ["The indices and the reflectance, at normal incidence, hold well below the gap and above the vibrations, and the polarisability is by Clausius and Mossotti's relation. A single permittivity is a mean over directions, and the single index and the reflectance follow from the mean electronic permittivity. The principal indices are listed lowest first, and the birefringence is their spread.", "Tensors have x along a and y in the plane of a and b, and a Born tensor is that of the atom at its site's listed position, with a row for each direction of the field. An element's sites are numbered in the structure's order.", "The listed frequencies are harmonic, at Γ and transverse, with each degenerate set given once. Stability away from Γ wasn't calculated.", "The remaining notes are on the crystal's structure and ground state.", "The gap in r²SCAN is typically 20 to 30% too narrow, by our tests."], "values": {"static_permittivity": 7.42, "electronic_permittivity": 3.0, "ionic_permittivity": 4.42, "refractive_index": 1.73, "principal_refractive_indices": [1.724, 1.734, 1.734], "birefringence": 0.01, "reflectance_below_the_gap": 0.072, "electronic_polarisability_Å3_per_formula_unit": 22.1, "static_permittivity_tensor": [[7.39, 0, 0], [0, 7.39, 0], [0, 0, 7.48]], "electronic_permittivity_tensor": [[3.01, 0, 0], [0, 3.01, 0], [0, 0, 2.97]], "born_charges_e": [{"site": "Ga1", "mean": 3.86, "tensor": [[3.84, -0.29, 0], [0.29, 3.84, 0], [0, 0, 3.9]]}, {"site": "Ga2", "mean": 3.8, "tensor": [[3.77, -0.83, 0], [0.83, 3.77, 0], [0, 0, 3.86]]}, {"site": "Se", "mean": 3.65, "tensor": [[3.56, 0.29, 0.41], [-0.71, 3.83, -0.07], [0.41, 0.72, 3.55]]}, {"site": "O1", "mean": -1.53, "tensor": [[-1.06, 0.31, -0.45], [0.42, -1.63, 0.81], [-0.44, 0.56, -1.89]]}, {"site": "O2", "mean": -1.54, "tensor": [[-1.6, 0.7, -0.37], [0.71, -1.78, 0.48], [-0.49, 0.67, -1.24]]}, {"site": "O3", "mean": -1.59, "tensor": [[-1.28, 0.47, 0.28], [0.59, -2.21, -0.66], [0.42, -0.77, -1.28]]}, {"site": "O4", "mean": -1.54, "tensor": [[-1.39, 0.39, 0.42], [0.4, -1.51, -0.61], [0.49, -0.64, -1.73]]}], "infrared_active_frequencies_cm-1": [90, 93, 130, 133, 166, 192, 198, 209, 210, 229, 233, 245, 276, 289, 306, 344, 382, 390, 407, 419, 440, 448, 475, 500, 831, 861, 872, 881, 912, 912, 966, 997], "permittivity_that_each_adds": [0.01, 0.09, 0.2, 0.16, 0.53, 0.32, 0.55, 0.19, 0.29, 0.02, 0.12, 0.02, 0.54, 0.19, 0.03, 0.01, 0.06, 0.15, 0.03, 0.01, 0.15, 0.06, 0.05, 0.05, 0.01, 0.15, 0.19, 0.16, 0.03, 0.03, 0.0, 0.01], "other_optical_frequencies_cm-1": [75, 107, 117, 124, 132, 143, 151, 170, 183, 190, 227, 228, 260, 266, 276, 280, 330, 345, 385, 389, 404, 417, 451, 457, 484, 509, 830, 867, 867, 886, 908, 910, 923, 990], "highest_polar_longitudinal_frequency_cm-1": 1009}, "structure": {"cell": {"a": 8.386, "c": 22.788}, "sites": [["Ga", "6c", 0, 0, 0.1428], ["Ga", "6c", 0, 0, 0.3496], ["Se", "18f", 0.0022, 0.2894, 0.7489], ["O", "18f", 0.0151, 0.8088, 0.1874], ["O", "18f", 0.045, 0.1994, 0.0879], ["O", "18f", 0.0965, 0.221, 0.3985], ["O", "18f", 0.0994, 0.2216, 0.6995]], "relaxed_in": "r²SCAN", "starting_structure": "a calculated one from the Materials Cloud three-dimensional crystals database, as copied in the data set Massive Atomic Diversity"}, "ground_state": {"method": "r²SCAN", "program": "dft", "energy_above_hull_meV_per_atom": 0, "magnetic_order": "none"}, "notes_on_the_results": {"notes": ["Of the 4.42 that the ions add to the mean permittivity, 0.55 comes from the vibration at 198 cm⁻¹ (kinetic energy 57% O and 34% Ga), 0.54 from that at 276 cm⁻¹ (47% O, 36% Ga and 17% Se) and 0.53 from that at 166 cm⁻¹ (80% O and 14% Ga). The lowest vibration that adds 0.1 or more is at 130 cm⁻¹ (40% O, 36% Se and 24% Ga), and adds 0.20. The polar vibrations' mean frequency, weighted by what each adds and taken over inverse squares, is 208 cm⁻¹.", "The lowest optical vibration's kinetic energy is 71% O and 27% Se, and the highest one's 84% O and 16% Se.", "The structure's symmetry forbids piezoelectricity."]}, "run_times": {"this_property": ["r²SCAN DFPT Γ-point phonons, permittivity and Born charges with their ground state (34 atoms, 25 k-points, further k-points of its own for the field's response): 61 s on 16 vCPUs (AMD EPYC)."]}}